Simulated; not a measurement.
{"formula": "NiAl", "space_group": "Pm-3m", "property": "the bulk modulus, at the volume where the RPA's energy is least", "method": {"name": "the RPA on the bulk modulus, starting from the crystal as relaxed in r²SCAN", "program": "VASP 6.6.1; our DFT code", "by_quantity": ["bulk modulus: RPA"], "in_general": "Exact exchange plus correlation in the random-phase approximation (RPA), on r²SCAN's orbitals, at five volumes, without vibrations. The ground state's own method gives the curve's shape. Against measurements listed by Goldzak et al. (2022) and Levämäki et al. (2014), it missed on average by 2% for seven simple insulators, 4% for ten nonmagnetic transition metals and 7% for five soft metals. r²SCAN missed by 3, 8 and 6%. VASP gives the exchange and correlation energies, or our DFT code for a soft metal, and in a check the other repeats them. Our own scripts choose the cells, combine and extrapolate the runs, and fit the curve.", "caveats": ["The correlation of the outer core of aluminium is left out. In our earlier tests, on PBE's orbitals, that left the volume too large by 0.7% in AlP, 1.1% in AlN and 2.5% in AlAs, and the error allows for it.", "The error is judged from the energies' scatter and their changes with the settings, and from the error of the volume, on which a modulus depends steeply. It leaves out the RPA's own error."]}, "notes": ["VASP calculated the energy by the RPA, with exact exchange, on r²SCAN's orbitals, at 9.61, 10.62, 11.74, 12.97 and 14.34 Å³ per atom.", "The correlation of the outer core of aluminium is left out. In our earlier tests, on PBE's orbitals, that left the volume too large by 0.7% in AlP, 1.1% in AlN and 2.5% in AlAs, and the error allows for it.", "The error is judged from the energies' scatter and their changes with the settings, and from the error of the volume, on which a modulus depends steeply. It leaves out the RPA's own error. The calculations went as far as 216 k-points."], "values": {"bulk_modulus_by_the_RPA_in_GPa": 152}, "structure": {"cell": {"a": 2.863}, "sites": [["Ni", "1a", 0, 0, 0], ["Al", "1b", 0.5, 0.5, 0.5]], "relaxed_in": "r²SCAN", "starting_structure": "a measured one from the Crystallography Open Database"}, "notes_on_the_results": {"notes": ["Bulk modulus by the RPA: 152 ± 16 GPa, at zero pressure and without vibrations. That is at 12.12 Å³ per atom, where its energy is least.", "From the same cells r²SCAN gives 177 GPa, at its own 11.74 Å³ per atom, and 154 at the RPA's volume.", "At those volumes the RPA's energy lies 367, 98, 0, 24 and 133 meV per atom above the lowest of them, and r²SCAN's figures are 301, 70, 0, 60 and 222.", "r²SCAN's curve is scaled and tilted to fit the RPA's energies, which scatter about it by 6.4 meV per atom. The symmetry is kept, so nothing here tests whether the crystal is stable."], "on_the_method": {"uncertainty_of_the_calculation": {"bulk modulus": "16 GPa"}}}, "run_times": {"this_calculation": ["Our DFT code, r²SCAN relaxation in a fixed cell, 5 runs (2 atoms, 9,826 k-points, 1 step): 4 to 8 s each on 4 vCPUs, summing to 32 s."]}}